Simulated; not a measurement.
{"material": "amorphous SiO₂/largely crystalline HfO₂ with an oxide layer of 50% Nb and 50% Ta", "family": "dipole layers between amorphous silica and largely crystalline hafnia", "design": {"dopant": "Nb", "codopant": "Ta", "share": 50}, "added_cations_1e14_per_cm2": {"Nb": 3.63, "Ta": 3.63}, "method": "Learned potentials made this structure. NEP89 quenched the two films, and PET-MAD relaxed them, and then, with every mass set to 25 u, melted the middle of the stack at 5000 K, held it at 3200 K for 4.5 ps, cooled it to 1400 K in 9 ps and then to 100 K, and relaxed it. r²SCAN at 500 eV (PAW, Γ point, dipole correction) then relaxed it for up to 12 steps, towards 0.12 eV/Å. Atoms tagged 0 stayed where the potentials put them, and those tagged 2 moved as one body. The undoped stacks' and crystalline oxides' values were calculated beforehand in the DFT code, with the same PAW files. A threshold shift is the vacuum step of a blank, which is the same stack with a layer of HfO₂, less this stack's.", "check_against_measurements": "This method missed its check: for six elements, differences between mean shifts were 0.32 V off, where 0.25 was allowed and predicting no change gives 0.44. That supports a large change's direction, and not its size. The other quantities are unchecked. No measured shift was compared for Nb.", "limits": "There is no silicon channel, gate metal or fixed charge, and the layer was put at the interface by hand. The potentials have no explicit long-range electrostatics. PET-MAD's energies favour large dipoles more than r²SCAN's do, so it probably exaggerates differences between layers. The slab's free faces can set its gap. The melt's height is fixed by an assumed volume for each oxide, which the added thickness mostly repeats.", "note": "This is one small glass. Its step scatters from glass to glass by 0.6 to 1.2 V, depending on the layer, so only the mean of many is a prediction. A state's shares are as the DFT code divides it among the atoms, and another division would give other shares.", "zero_of_the_shifts": "The blank only adds HfO₂ to HfO₂, which should shift nothing, yet its vacuum step lies 0.26 ± 0.05 V from that of the stack with no layer, for an unknown cause. So the zero of these shifts is unsure by about that much, and those from the blank were mostly more negative than the measured ones. This layer's mean shift is negative from the blank and positive from the stack with no layer, so the calculation doesn't show which way it moves a threshold.", "threshold_shift_of_all_cells_V": {"mean": -0.201, "standard_error": 0.067, "cells": 128, "mean_from_the_stack_with_no_layer": 0.063}, "r2SCAN": {"vacuum_step_hafnia_less_silica_eV": -0.859, "slab_gap_eV": 3.189, "highest_filled_state_shares": {"Si": 0.0, "O": 0.95, "Hf": 0.05, "Nb": 0.01, "Ta": 0.0}, "lowest_empty_state_shares": {"Si": 0.0, "O": 0.32, "Hf": 0.05, "Nb": 0.62, "Ta": 0.01}, "threshold_shift_V": -0.559, "largest_force_left_eV_per_angstrom": 0.09, "dopants": {"Nb": {"effective_coordination_number": 4.83, "oxygen_bond_angstrom": 1.926, "share_of_its_oxygens_on_Si": 0.11, "share_of_its_oxygens_on_Hf": 0.68}, "Ta": {"effective_coordination_number": 5.15, "oxygen_bond_angstrom": 1.937, "share_of_its_oxygens_on_Si": 0.11, "share_of_its_oxygens_on_Hf": 0.68}}, "Si_O_Si_bridges": 46, "oxygens_on_one_Si": 4, "O_O_bonds": 0}, "structure_from_the_learned_potentials": {"cell_angstrom": [10.5, 10.5, 30.0], "elements": "Si O O Si Si Si Si O O Si Si O Si O O O O O O Si O O Si O O O O Si O Si O Si O O O O O O Si O O O Si O Si O Si Si O Si O Si Si O O Si O O O O O O O Si O Si O O O O O O O O O Hf Hf Hf O O O Hf O Hf O Hf O Hf Hf Hf O O O Hf O O Hf Hf O O Hf Hf O O O Hf O O Hf O O Hf O O O O O Hf Hf O O Hf O O Hf O O Hf Hf O O O O O O O O O O O Hf O O O O Nb O O O O Ta Nb Nb O O O O O O O O Ta O O Nb O O Ta O O O Ta", "tags": "0001100000110101011101100110010111110111010011111000110111100100101010101212122222122221221121121121212111221112112121221122122221112112112111221111111111111111111111111111", "positions_angstrom": [[0.76, 0.581, 6.02], [4.452, 4.374, 8.186], [8.65, 3.185, 6.909], [3.801, 3.701, 12.384], [9.943, 5.334, 10.367], [4.683, 7.5, 6.719], [5.706, 1.906, 6.112], [0.191, 9.733, 6.726], [2.17, 0.05, 5.367], [8.631, 1.666, 6.32], [6.133, 7.178, 10.67], [4.527, 7.313, 10.456], [9.533, 9.768, 7.869], [9.903, 3.135, 16.335], [4.379, 6.017, 6.106], [0.768, 4.66, 11.041], [1.183, 1.844, 6.945], [10.018, 0.998, 11.902], [10.173, 8.88, 14.32], [8.496, 1.126, 12.481], [5.341, 3.475, 5.848], [5.811, 10.187, 9.38], [6.061, 5.644, 13.339], [3.704, 10.429, 7.622], [3.813, 7.754, 8.075], [4.714, 10.308, 11.678], [10.203, 6.951, 10.143], [9.352, 4.511, 7.513], [2.787, 3.875, 6.209], [1.031, 4.771, 12.617], [4.206, 8.718, 5.729], [8.652, 4.246, 12.886], [10.274, 9.574, 9.321], [5.588, 6.88, 14.272], [8.211, 2.719, 12.654], [7.338, 0.59, 11.453], [7.197, 1.58, 5.57], [6.689, 8.581, 11.268], [3.235, 4.344, 9.299], [6.308, 6.067, 11.799], [8.646, 0.603, 7.562], [3.787, 4.084, 10.801], [1.56, 3.396, 7.156], [2.054, 3.38, 8.702], [3.238, 7.295, 9.481], [2.339, 3.964, 13.044], [0.46, 8.43, 10.271], [3.647, 0.974, 11.302], [2.027, 8.261, 9.898], [7.62, 7.162, 7.868], [9.89, 1.242, 5.327], [4.726, 0.668, 8.652], [6.172, 10.074, 10.974], [3.964, 2.09, 12.432], [8.622, 8.436, 7.865], [0.867, 0.144, 12.199], [7.029, 6.808, 9.355], [3.985, 1.502, 9.805], [4.916, 4.467, 13.256], [9.582, 4.357, 9.109], [0.354, 4.46, 6.877], [2.098, 0.553, 11.21], [4.675, 0.869, 5.392], [4.265, 4.461, 6.561], [9.856, 6.206, 15.11], [3.661, 10.243, 5.997], [2.596, 5.83, 9.339], [8.454, 5.859, 7.284], [1.234, 6.304, 13.04], [5.608, 1.663, 7.729], [8.817, 5.109, 11.517], [6.298, 7.531, 6.981], [1.488, 0.55, 13.656], [6.463, 1.551, 24.671], [7.617, 8.573, 20.578], [5.025, 1.55, 23.145], [0.451, 4.703, 15.809], [10.28, 5.045, 23.141], [6.137, 10.299, 22.858], [8.908, 5.044, 24.609], [3.611, 6.805, 22.666], [10.275, 1.549, 23.142], [5.022, 8.224, 20.984], [5.023, 8.551, 23.151], [3.609, 10.303, 22.663], [7.61, 10.298, 24.243], [8.87, 3.29, 22.658], [3.534, 6.847, 20.506], [7.613, 6.797, 24.244], [7.614, 3.294, 24.241], [10.112, 1.424, 21.087], [5.02, 6.537, 19.019], [3.652, 8.555, 24.623], [6.413, 5.092, 18.706], [10.438, 5.604, 17.525], [8.863, 6.8, 22.659], [1.403, 9.984, 20.789], [5.988, 8.367, 19.215], [1.211, 8.55, 24.67], [10.091, 4.912, 21.0], [2.36, 6.8, 24.248], [8.797, 3.178, 20.493], [6.146, 3.298, 22.85], [7.462, 1.622, 20.864], [10.343, 6.883, 19.516], [3.574, 3.565, 20.508], [0.897, 3.297, 22.85], [6.469, 5.046, 24.671], [8.554, 10.423, 20.521], [2.542, 9.923, 16.425], [4.767, 5.025, 21.022], [2.362, 3.297, 24.244], [2.58, 0.901, 19.947], [10.104, 9.012, 20.993], [0.89, 6.799, 22.857], [7.606, 6.97, 18.662], [0.888, 10.3, 22.857], [8.655, 6.831, 20.515], [2.358, 10.301, 24.247], [8.904, 8.55, 24.614], [1.261, 9.541, 18.724], [8.513, 6.606, 16.571], [3.653, 1.55, 24.62], [3.618, 3.296, 22.662], [3.286, 3.023, 17.184], [6.138, 6.8, 22.86], [1.217, 5.047, 24.67], [10.274, 8.55, 23.143], [5.029, 5.047, 23.146], [2.302, 8.357, 20.987], [2.29, 3.765, 18.881], [7.145, 5.194, 16.893], [8.86, 10.3, 22.656], [7.667, 5.028, 20.371], [4.903, 1.95, 20.819], [6.464, 8.549, 24.673], [2.183, 5.108, 20.927], [4.059, 9.15, 18.78], [1.211, 1.553, 24.672], [4.487, 1.269, 17.985], [0.813, 7.767, 17.874], [2.168, 6.513, 18.837], [3.657, 5.048, 24.615], [8.903, 1.544, 24.616], [6.608, 10.442, 19.141], [3.037, 0.13, 14.798], [5.597, 8.112, 17.017], [10.227, 3.371, 19.014], [0.479, 9.083, 11.775], [7.506, 4.968, 13.784], [10.32, 1.812, 17.618], [3.026, 0.018, 18.289], [6.03, 1.725, 19.326], [8.418, 0.318, 13.869], [2.364, 4.362, 16.118], [1.589, 7.238, 16.079], [7.816, 7.897, 15.157], [4.768, 9.865, 14.588], [1.704, 1.697, 17.537], [10.241, 4.184, 13.502], [9.253, 0.806, 18.797], [8.837, 9.757, 15.441], [4.81, 3.628, 18.646], [7.073, 10.068, 16.003], [5.944, 8.543, 15.347], [2.502, 8.74, 13.939], [3.465, 1.816, 15.48], [1.085, 7.696, 14.341], [9.97, 0.495, 16.273], [9.536, 8.384, 17.036], [7.313, 3.049, 18.853], [0.875, 5.082, 19.476]]}, "structure_after_r2SCAN": {"cell_angstrom": [10.5, 10.5, 30.0], "elements": "Si O O Si Si Si Si O O Si Si O Si O O O O O O Si O O Si O O O O Si O Si O Si O O O O O O Si O O O Si O Si O Si Si O Si O Si Si O O Si O O O O O O O Si O Si O O O O O O O O O Hf Hf Hf O O O Hf O Hf O Hf O Hf Hf Hf O O O Hf O O Hf Hf O O Hf Hf O O O Hf O O Hf O O Hf O O O O O Hf Hf O O Hf O O Hf O O Hf Hf O O O O O O O O O O O Hf O O O O Nb O O O O Ta Nb Nb O O O O O O O O Ta O O Nb O O Ta O O O Ta", "tags": "0001100000110101011101100110010111110111010011111000110111100100101010101212122222122221221121121121212111221112112121221122122221112112112111221111111111111111111111111111", "positions_angstrom": [[0.76, 0.581, 6.02], [4.452, 4.374, 8.186], [8.65, 3.185, 6.909], [3.717, 3.598, 12.358], [9.903, 5.298, 10.399], [4.683, 7.5, 6.719], [5.706, 1.906, 6.112], [0.191, 9.733, 6.726], [2.17, 0.05, 5.367], [8.631, 1.666, 6.32], [6.101, 7.13, 10.658], [4.498, 7.293, 10.448], [9.533, 9.768, 7.869], [9.402, 2.983, 16.425], [4.379, 6.017, 6.106], [0.708, 4.627, 11.103], [1.183, 1.844, 6.945], [9.883, 0.914, 11.887], [9.875, 8.706, 14.347], [8.372, 1.053, 12.49], [5.341, 3.475, 5.848], [5.791, 10.157, 9.361], [5.933, 5.573, 13.301], [3.704, 10.429, 7.622], [3.813, 7.754, 8.075], [4.623, 10.184, 11.641], [10.162, 6.912, 10.161], [9.352, 4.511, 7.513], [2.787, 3.875, 6.209], [0.934, 4.625, 12.692], [4.206, 8.718, 5.729], [8.526, 4.168, 12.875], [10.267, 9.552, 9.318], [5.381, 6.788, 14.217], [8.084, 2.644, 12.651], [7.226, 0.55, 11.446], [7.197, 1.58, 5.57], [6.654, 8.53, 11.263], [3.229, 4.339, 9.295], [6.236, 5.997, 11.768], [8.646, 0.603, 7.562], [3.741, 4.033, 10.791], [1.56, 3.396, 7.156], [2.054, 3.38, 8.702], [3.215, 7.287, 9.471], [2.241, 3.776, 13.011], [0.42, 8.388, 10.27], [3.577, 0.88, 11.305], [1.993, 8.233, 9.905], [7.62, 7.162, 7.868], [9.89, 1.242, 5.327], [4.726, 0.668, 8.652], [6.1, 10.008, 10.96], [3.947, 2.0, 12.409], [8.622, 8.436, 7.865], [0.737, 0.074, 12.203], [7.014, 6.789, 9.347], [3.921, 1.428, 9.812], [4.809, 4.391, 13.221], [9.582, 4.357, 9.109], [0.354, 4.46, 6.877], [2.014, 0.501, 11.276], [4.675, 0.869, 5.392], [4.265, 4.461, 6.561], [9.506, 6.056, 15.162], [3.661, 10.243, 5.997], [2.578, 5.819, 9.329], [8.454, 5.859, 7.284], [1.113, 6.119, 13.232], [5.608, 1.663, 7.729], [8.752, 5.037, 11.52], [6.298, 7.531, 6.981], [1.242, 0.448, 13.7], [5.842, 1.437, 24.747], [7.051, 8.442, 20.653], [4.404, 1.436, 23.221], [-0.0, 4.512, 15.876], [9.659, 4.932, 23.217], [5.516, 10.185, 22.934], [8.287, 4.93, 24.685], [2.99, 6.692, 22.742], [9.654, 1.436, 23.218], [4.45, 8.124, 21.04], [4.401, 8.437, 23.227], [2.988, 10.189, 22.739], [6.989, 10.184, 24.319], [8.248, 3.176, 22.734], [3.012, 6.728, 20.58], [6.992, 6.684, 24.319], [6.992, 3.181, 24.317], [9.517, 1.326, 21.168], [4.548, 6.412, 19.084], [3.03, 8.441, 24.699], [5.945, 4.978, 18.715], [10.003, 5.463, 17.583], [8.242, 6.686, 22.734], [0.863, 9.854, 20.892], [5.471, 8.244, 19.274], [0.59, 8.436, 24.746], [9.506, 4.803, 21.072], [1.739, 6.686, 24.324], [8.255, 3.054, 20.558], [5.525, 3.184, 22.926], [6.897, 1.511, 20.937], [9.846, 6.747, 19.588], [3.022, 3.442, 20.587], [0.275, 3.184, 22.926], [5.848, 4.932, 24.747], [7.978, 10.297, 20.589], [2.117, 9.833, 16.511], [4.175, 4.919, 21.103], [1.741, 3.184, 24.32], [2.042, 0.763, 20.05], [9.529, 8.888, 21.058], [0.268, 6.686, 22.933], [7.146, 6.864, 18.704], [0.266, 10.187, 22.933], [8.134, 6.719, 20.565], [1.737, 10.187, 24.323], [8.282, 8.436, 24.689], [0.743, 9.438, 18.806], [8.127, 6.48, 16.621], [3.032, 1.436, 24.695], [2.997, 3.182, 22.738], [2.817, 2.899, 17.265], [5.517, 6.687, 22.936], [0.595, 4.933, 24.746], [9.653, 8.437, 23.219], [4.408, 4.933, 23.222], [1.729, 8.216, 21.05], [1.792, 3.663, 18.94], [6.732, 5.088, 16.919], [8.238, 10.187, 22.732], [7.118, 4.928, 20.412], [4.342, 1.837, 20.891], [5.842, 8.435, 24.749], [1.596, 4.951, 21.031], [3.542, 8.992, 18.82], [0.59, 1.439, 24.748], [3.97, 1.137, 18.107], [0.379, 7.634, 17.986], [1.692, 6.368, 18.943], [3.036, 4.935, 24.691], [8.282, 1.431, 24.692], [6.092, 10.334, 19.194], [2.711, 0.008, 14.902], [5.232, 8.021, 17.03], [9.738, 3.24, 19.109], [0.392, 9.012, 11.781], [7.371, 4.893, 13.757], [9.836, 1.668, 17.705], [2.51, -0.111, 18.387], [5.504, 1.627, 19.416], [8.255, 0.23, 13.866], [1.909, 4.188, 16.134], [1.232, 7.139, 16.227], [7.495, 7.778, 15.193], [4.431, 9.765, 14.617], [1.226, 1.586, 17.617], [10.101, 4.041, 13.532], [8.738, 0.68, 18.872], [8.534, 9.604, 15.434], [4.332, 3.502, 18.711], [6.74, 9.959, 15.913], [5.609, 8.434, 15.358], [2.194, 8.609, 14.081], [3.116, 1.69, 15.588], [0.8, 7.537, 14.471], [9.594, 0.326, 16.366], [9.14, 8.247, 17.09], [6.817, 2.923, 18.908], [0.338, 4.945, 19.574]]}, "run_times": ["melt and quench of 2 cells with the learned potential PET-MAD, 64 runs (172 atoms): 2,566 to 5,999 s each on 4 vCPUs (AMD EPYC, Intel Xeon).", "r²SCAN relaxation, 128 runs (172 atoms): 135 to 1,030 s each on 16 vCPUs (AMD EPYC, Intel Xeon).", "HSE06 single point, 4 runs (172 atoms): 442 to 1,088 s each on 16 vCPUs (AMD EPYC, Intel Xeon)."]}